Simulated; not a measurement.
{"formula": "Ca2NiZn2", "space_group": "C2/m", "property": "orbital make-up of the electronic states", "method": {"name": "r²SCAN, with Löwdin's projections of the states", "program": "our DFT code", "known_error": "In our tests on 61 crystals, our DFT code and VASP agreed within 0.05 eV on a centre and 1 point on a share nine times in ten, but another choice of orbitals often changes a share by 10 to 60% of itself, and typically moves a centre by 0.1 eV, or by 0.3 for an early metal's d and 0.7 for a metal's p."}, "notes": ["Our DFT code projects the states on free atoms' orbitals, made orthogonal by Löwdin's method, and our own script averages over energy, so counts and shares are approximate.", "A shell's centre is the mean energy of the middle 80% of its filled states, over all its element's atoms, and its marks are the means around their 10% and 90% points. Its count includes its share of the bonds, so a formally empty shell has one too.", "In our tests against measurement (in arXiv:1505.05245 and arXiv:2007.11150), r²SCAN put the d states of Zn and Cd 1.6 to 3.2 eV too high.", "Energies are from the Fermi level, and states are counted down to −12 eV, or −17 for Zn 3d. A shell may have gaps between its marks, so its centre is a mean and needn't be a level. Weight in a distant band can pull a mark far out, and the centre too.", "Densities of states are of both spins, and are converged to about 5%, except beside narrow peaks and in dips. Those at the Fermi level are averaged over about 0.1 eV, so beside a steep edge they take in its tail.", "The empty d shell of Ca is projected on for the shares, and not for the counts.", "The d shell of Ca is wide enough to take in part of the neighbours' states, so its weight at the Fermi level can be too high."], "caution": "Some of these results are doubtful; see the notes after them.", "structure": {"cell": {"a": 10.733, "b": 4.097, "c": 10.767, "beta": 113.84}, "sites": [["Ca", "4i", 0.005, 0, 0.1628], ["Ca", "4i", 0.1984, 0, 0.6225], ["Ni", "4i", 0.3002, 0, 0.1706], ["Zn", "4i", 0.3082, 0, 0.9443], ["Zn", "4i", 0.4949, 0, 0.6177]], "relaxed_in": "r²SCAN", "starting_structure": "a calculated one from the Alexandria database"}, "values": {"filled_shells": {"Ni 3d": {"electrons_per_atom": 9.2, "centre_eV": -1.57, "lower_mark_eV": -2.3, "upper_mark_eV": -1.0}, "Zn 3d": {"electrons_per_atom": 10.0, "centre_eV": -7.33, "lower_mark_eV": -7.6, "upper_mark_eV": -7.1}}, "states_at_the_fermi_level_per_eV_per_atom": 0.62, "mean_states_per_eV_per_atom_in_ranges_from_the_fermi_level": {"−1.5 to 0 eV": 0.88, "−0.3 to 0 eV": 0.55, "0 to 0.3 eV": 0.64, "0 to 1.5 eV": 0.63}, "shares_at_the_fermi_level_percent": {"Ca 3d": 34, "Ni 3d": 16, "the rest": 50}, "states_at_the_fermi_level_per_eV_per_atom_of_its_element": {"Ca 3d": 0.53, "Ni 3d": 0.5, "Zn 3d": 0.008}}, "ground_state": {"method": "r²SCAN", "program": "our DFT code", "energy_above_hull_meV_per_atom": 11, "magnetic_order": "none"}, "notes_on_the_results": {"notes": ["Within 1.5 eV of the Fermi level the density of states, per eV and atom and averaged over about 0.1 eV, is highest (2.43) at −1.40 eV. It stays above half of that from −2.03 to −1.18 eV, which reaches beyond those 1.5 eV. Within 1.5 eV of the Fermi level it is lowest (0.45) at −0.35 eV.", "The rest of the states lies in shells that aren't named, such as most elements' outer s, or in no orbital, as between the atoms. At the Fermi level it is so large that the named shells are a poor description. Most metals' empty p shells aren't projected on, so their neighbours' counts and shares take in part of that weight."]}, "run_times": {"this_property": ["Our DFT code, r²SCAN single point with density of states, 2 runs (10 atoms, 10×10×10 k-mesh, 18×18×18 k-mesh for the density of states): 1.8 to 2.1 min each on 16 vCPUs (AMD EPYC).", "Of these, the runs added for the analysis of the shells (methods run: r²SCAN) used 29 vCPU-minutes.", "Of these, the runs added for the analysis of the Fermi level (methods run: r²SCAN) used 34 vCPU-minutes.", "A calculation may also rest on runs that weren't added for it."]}}